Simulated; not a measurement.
{"material": "amorphous Hf₆₀Si₂₁Al₁₉ oxide", "nominal_atomic_percent": {"Al": 6.54, "Hf": 20.65, "O": 65.58, "Si": 7.23}, "how_its_cells_were_made": "The learned potential PET-MAD-S 1.6 cooled 6 melts of about 99 atoms (starting temperature 4000 to 4400 K) at 88 to 96 K/ps, with its pressure corrected to DFT's, to 45% of their starting temperature, and then to 300 K in a few ps. VASP, in r²SCAN+rVV10 without spin, then relaxed each glass's atoms and volume at 0 K. Springs kept the hot anions from pairing. So fast a quench leaves more disorder than a real glass has, and the composition may really crystallise or unmix.", "cell": "Number 1 of 6. One cell's values scatter about the glass's.", "atoms_in_the_cell": {"Al": 6, "Hf": 21, "O": 65, "Si": 7}, "structure": {"method": "A learned potential's quench, last relaxed in r²SCAN+rVV10 by our DFT code.", "cubic_cell_side_angstrom": 10.857, "positions_angstrom": {"Al": [[9.59, 5.31, 0.82], [0.21, 7.68, 1.06], [7.1, 1.36, 4.89], [2.6, 4.77, 6.41], [0.62, 0.76, 4.06], [5.85, 5.85, 3.5]], "Hf": [[2.42, 9.73, 2.76], [0.28, 6.53, 7.25], [7.54, 0.63, 0.16], [10.56, 10.56, 0.67], [7.04, 8.49, 6.48], [5.15, 3.86, 9.04], [4.99, 9.6, 0.68], [1.28, 1.78, 8.72], [5.28, 0.24, 8.63], [2.3, 6.57, 3.3], [3.86, 1.89, 0.64], [2.06, 10.31, 6.41], [2.25, 8.88, 9.35], [8.75, 0.87, 7.95], [1.92, 5.74, 9.93], [6.54, 3.51, 1.78], [8.96, 6.83, 3.86], [7.87, 7.9, 0.61], [4.29, 6.44, 0.94], [9.28, 2.99, 2.78], [3.9, 2.09, 6.51]], "O": [[1.23, 4.95, 3.56], [8.87, 10.85, 1.98], [10.31, 2.01, 8.15], [5.32, 2.14, 7.91], [3.48, 0.1, 1.54], [7.14, 6.56, 4.41], [2.94, 6.31, 5.57], [1.94, 1.69, 6.8], [7.17, 1.15, 9.11], [9.48, 5.72, 7.98], [2.94, 8.53, 7.18], [10.76, 10.65, 5.38], [9.49, 4.59, 4.14], [3.28, 1.87, 9.57], [8.04, 2.37, 1.02], [7.17, 9.49, 10.59], [5.43, 0.63, 10.73], [5.83, 7.71, 0.6], [0.21, 6.13, 0.14], [6.4, 9.96, 7.48], [1.92, 5.55, 7.91], [1.42, 10.57, 8.4], [7.95, 1.6, 6.34], [10.63, 6.48, 5.12], [7.41, 10.52, 4.4], [8.93, 8.42, 5.23], [2.28, 0.26, 4.46], [3.94, 5.02, 10.17], [1.06, 8.04, 2.63], [7.54, 2.33, 3.49], [4.72, 2.57, 2.5], [1.27, 9.23, 0.28], [0.43, 8.54, 6.55], [0.83, 4.44, 6.1], [0.86, 7.46, 8.94], [9.63, 6.74, 1.97], [5.53, 3.13, 0.07], [2.9, 8.61, 4.58], [9.73, 8.71, 0.45], [10.76, 2.27, 3.8], [7.9, 8.49, 2.64], [5.21, 7.86, 5.91], [3.41, 3.46, 4.92], [9.31, 0.28, 10.09], [4.11, 9.7, 9.66], [8.38, 6.17, 10.36], [4.28, 6.46, 3.21], [8.29, 4.66, 1.93], [3.83, 3.99, 7.39], [0.69, 1.43, 10.84], [0.66, 10.76, 2.51], [5.83, 4.2, 4.01], [5.32, 1.8, 4.97], [7.43, 7.28, 7.97], [3.18, 7.33, 10.19], [2.42, 5.94, 1.41], [10.49, 3.68, 1.12], [5.92, 5.41, 1.71], [2.29, 2.94, 1.34], [3.68, 8.45, 1.78], [9.03, 9.82, 7.25], [6.86, 4.82, 8.69], [6.35, 10.55, 1.99], [3.92, 0.1, 6.97], [1.22, 3.7, 9.87]], "Si": [[10.0, 9.38, 6.05], [3.6, 7.81, 5.86], [8.03, 5.95, 8.71], [0.96, 2.98, 0.47], [0.13, 4.88, 4.71], [7.66, 10.11, 2.85], [4.71, 3.05, 4.04]]}}, "density": {"method": "The volume that VASP's r²SCAN+rVV10 gave after the learned potential's quench.", "known_error": "It was 4% from the measured density (root mean square) in 45 oxide glasses and dense films.", "g_per_cm3": 6.68}, "thermal_conductivity": {"method": "Calculated by the harmonic theory of Allen and Feldman, in r²SCAN+rVV10 without spin, by our plane-wave PAW DFT code. That relaxed the cell's atoms again at its volume, to 0.003 eV/Å, and found its force constants by perturbation theory, at 500 eV and Γ. They were interpolated to 4×4×4 wavevectors, with the long-ranged forces of the Born charges. A mode's diffusivity sums its couplings to the others by the heat flux, and we gave that sum's delta function a Gaussian's standard deviation of 1.3 meV, which is four spacings of the lower half of the modes. The modes have Bose–Einstein statistics, and the structure is frozen at every temperature. Anharmonicity, the long free paths of sound waves, any electrons' heat and a film's interfaces are left out.", "known_error": "It usually reads low, and it failed its check on films. For about 55 bulk oxide glasses at room temperature, it gave a median 0.8 of the measured value, and 0.65 to 1.1 for eight in ten. About a quarter of those were measured as diffusivities, which we multiplied by our own heat capacities. For 19 oxide and nitride films the median was 0.8 too, but that range was 0.5 to 1.6, and it predicted the changes between one laboratory's films no better than assuming none. In–Zn and In–Ga–Zn oxides read 0.45 to 0.75, and no oxide of Hf or Zr could be checked. Other temperatures are nearly unchecked, and the cold values can be much lower still, as Si₃N₄'s was at 100 K.", "cautions": ["Some of these results are doubtful; see the notes after them."], "at_300_k_w_per_m_k": 0.675, "along_x_y_and_z_at_300_k_w_per_m_k": [0.711, 0.707, 0.608], "by_temperature_w_per_m_k": {"100 K": 0.333, "150 K": 0.455, "200 K": 0.55, "250 K": 0.621, "300 K": 0.675, "400 K": 0.747, "500 K": 0.789, "600 K": 0.816}, "notes_on_the_results": {"cautions": ["In this cell, some interpolated modes away from Γ are imaginary, and are left out."]}}, "dielectric_response": {"method": "Perturbation theory in r²SCAN+rVV10 by our DFT code, on a shifted 2×2×2 mesh, with the ions' part from the harmonic modes at Γ. One soft mode can dominate that part in a cell.", "known_error": "These weren't themselves checked against measurements. In 356 oxide cells both constants were a median 2% above those of a method in VASP, whose static constant erred by about 25% against measured oxides. That one was 1.6 to 1.8 times too high for five of nine films with much La or Zr, and only 0.4 to 0.6 of the four highest measured constants, those of Nb₂O₅, SrTa₂O₆, LaLuO₃ and a bismuth borate.", "electronic_dielectric_constant": 3.49, "static_dielectric_constant": 15.4, "mean_born_charges_e": {"Al": 3.0, "Hf": 4.71, "O": -2.17, "Si": 3.42}}, "run_times": ["r²SCAN+rVV10 relaxation, perturbation theory with a field and Allen–Feldman sums in our DFT code (99 atoms): 733 s on 16 vCPUs (AMD EPYC)."]}